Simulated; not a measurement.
{"material": "amorphous As₄₄In₁₈S₃₈", "nominal_atomic_percent": {"As": 44.0, "In": 18.0, "S": 38.0}, "how_its_cells_were_made": "A learned potential (a NEP) cooled 6 melts of about 100 atoms (starting temperature 1200 K) at 0.7 K/ps, under 0.3 GPa, and another, PET-MAD, annealed them. VASP, in r²SCAN+rVV10 without spin, then relaxed each glass's atoms and volume at 0 K. The melts were cooled under a load, which was chosen to bring six trial glasses near their measured densities. So fast a quench leaves more disorder than a real glass has, and the composition may really crystallise or unmix.", "cell": "Number 3 of 6. One cell's values scatter about the glass's.", "atoms_in_the_cell": {"As": 44, "In": 18, "S": 38}, "structure": {"method": "A learned potential's quench, last relaxed in r²SCAN+rVV10 by our DFT code.", "cubic_cell_side_angstrom": 13.596, "positions_angstrom": {"As": [[2.3, 2.74, 6.06], [0.54, 9.37, 8.17], [12.84, 1.59, 1.68], [5.06, 13.24, 4.6], [10.75, 0.2, 2.07], [7.95, 6.69, 10.42], [2.38, 0.44, 6.99], [11.47, 11.76, 0.79], [5.42, 7.69, 8.51], [4.61, 7.6, 4.41], [10.27, 6.48, 11.28], [12.36, 4.98, 8.29], [5.79, 10.45, 11.6], [2.76, 11.31, 9.66], [7.8, 4.71, 8.94], [4.34, 10.59, 6.37], [5.26, 11.81, 9.56], [4.77, 10.07, 3.9], [5.61, 4.05, 4.58], [1.56, 4.19, 10.26], [2.74, 9.78, 1.2], [5.95, 0.21, 12.3], [3.29, 5.66, 11.25], [4.87, 0.19, 7.02], [2.45, 13.1, 4.65], [7.41, 8.13, 7.17], [12.18, 6.13, 6.11], [3.79, 8.22, 6.66], [1.13, 5.74, 8.4], [11.53, 7.16, 9.2], [7.24, 9.96, 4.27], [2.27, 1.84, 3.71], [4.52, 8.38, 0.25], [6.88, 5.46, 12.28], [0.29, 7.59, 9.86], [5.54, 5.29, 8.02], [4.48, 3.95, 9.83], [6.81, 10.45, 6.68], [13.05, 4.16, 4.69], [7.04, 7.51, 4.77], [4.73, 1.84, 3.66], [8.99, 0.66, 0.35], [1.18, 8.08, 6.18], [6.7, 3.45, 10.83]], "In": [[10.36, 10.52, 11.22], [11.03, 8.0, 1.27], [9.08, 11.98, 7.46], [7.5, 10.96, 0.83], [12.43, 2.63, 11.95], [9.16, 4.48, 13.24], [8.07, 1.68, 6.92], [11.6, 9.84, 7.63], [0.53, 5.21, 0.43], [3.9, 6.16, 1.54], [0.86, 8.25, 2.25], [13.23, 12.91, 11.18], [6.01, 2.3, 1.4], [1.5, 10.01, 12.48], [11.25, 0.57, 5.91], [9.58, 4.91, 3.84], [12.48, 10.74, 4.2], [10.5, 0.89, 9.5]], "S": [[2.13, 12.43, 11.55], [13.0, 13.25, 4.5], [7.74, 3.37, 4.69], [12.27, 8.07, 3.44], [0.05, 2.81, 6.43], [9.38, 6.12, 1.69], [0.2, 0.97, 13.29], [12.12, 3.65, 0.87], [2.98, 4.62, 13.26], [8.49, 2.66, 1.35], [7.91, 11.34, 11.99], [12.96, 10.36, 11.12], [4.58, 1.8, 13.1], [8.1, 0.15, 9.0], [1.71, 5.81, 2.69], [7.44, 13.28, 1.79], [6.37, 8.84, 1.52], [13.23, 7.53, 0.03], [10.01, 2.77, 11.51], [9.98, 6.15, 5.92], [5.63, 2.3, 7.08], [10.71, 12.98, 11.58], [4.9, 0.28, 10.33], [13.39, 4.89, 11.5], [10.42, 10.15, 5.5], [13.06, 1.41, 9.81], [10.41, 2.46, 7.44], [8.82, 13.44, 5.34], [9.48, 9.9, 9.0], [9.85, 8.35, 12.51], [13.34, 11.15, 1.81], [4.92, 11.85, 13.15], [11.56, 12.55, 7.93], [9.9, 10.35, 1.8], [3.01, 9.25, 10.56], [5.83, 4.75, 2.34], [11.23, 3.02, 4.07], [1.3, 9.88, 4.83]]}}, "density": {"method": "The volume that VASP's r²SCAN+rVV10 gave after the learned potential's quench.", "known_error": "It was about 4% under the measured density in 32 chalcogenide glasses and films.", "g_per_cm3": 4.35}, "thermal_conductivity": {"method": "Calculated by the harmonic theory of Allen and Feldman, in r²SCAN+rVV10 without spin, by our plane-wave PAW DFT code. That relaxed the cell's atoms again at its volume, to 0.003 eV/Å, and found its force constants by perturbation theory, at 300 eV and Γ. They were interpolated to 4×4×4 wavevectors, with the long-ranged forces of the Born charges. A mode's diffusivity sums its couplings to the others by the heat flux, and we gave that sum's delta function a Gaussian's standard deviation of 0.58 meV, which is four spacings of the lower half of the modes. The modes have Bose–Einstein statistics, and the structure is frozen at every temperature. Anharmonicity, the long free paths of sound waves, any electrons' heat and a film's interfaces are left out.", "known_error": "It usually reads low, and it failed its check on changes. For about 35 chalcogenide glasses and films at room temperature, it gave a median of about 0.75 of the measured value, and 0.6 to 1.15 for eight in ten. Most bulk selenides read about 0.7, as did Ge₂Sb₂Te₅, the best-measured film, while one laboratory's films and two Te-rich glasses mostly read high. It followed the changes among bulk Ge–Ga–Se glasses, but among like tellurides it did worse than assuming none. Other temperatures are unchecked, and many such glasses soften or crystallise below 600 K.", "at_300_k_w_per_m_k": 0.203, "along_x_y_and_z_at_300_k_w_per_m_k": [0.22, 0.195, 0.195], "by_temperature_w_per_m_k": {"100 K": 0.168, "150 K": 0.187, "200 K": 0.196, "250 K": 0.201, "300 K": 0.203, "400 K": 0.206, "500 K": 0.208, "600 K": 0.209}}, "dielectric_response": {"method": "Perturbation theory in r²SCAN+rVV10 by our DFT code, on one shifted k-point, with the ions' part from the harmonic modes at Γ. One soft mode can dominate that part in a cell.", "known_error": "These weren't checked against measurements, and defect levels in a quenched cell's gap can inflate them. In 99 chalcogenide cells the electronic constant was a median 6% above that of a method in VASP, and the static one 9%. In this cell, the program warned that the k-points may be too few for this response.", "electronic_dielectric_constant": 9.54, "static_dielectric_constant": 17.1, "mean_born_charges_e": {"As": 0.49, "In": 3.36, "S": -2.16}}, "run_times": ["r²SCAN+rVV10 relaxation, perturbation theory with a field and Allen–Feldman sums in our DFT code (100 atoms): 738 s on 16 vCPUs (AMD EPYC)."]}